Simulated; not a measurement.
{"formula": "SrZrV2O8", "space_group": "C2/m", "property": "dielectric response", "method": {"name": "r²SCAN perturbation theory, at 0 K", "program": "dft", "known_error": "In our tests against measurements, in r²SCAN, electronic permittivities under 5, in transition metals' compounds, were typically 10% off (4 crystals), and static ones under 20 were 4% off (85, mostly measured at room temperature)."}, "notes": ["The indices and the reflectance, at normal incidence, hold well below the gap and above the vibrations, and the polarisability is by Clausius and Mossotti's relation. A single permittivity is a mean over directions, and the single index and the reflectance follow from the mean electronic permittivity. The principal indices are listed lowest first, and the birefringence is their spread.", "Tensors have x along a and y in the plane of a and b, and a Born tensor is that of the atom at its site's listed position, with a row for each direction of the field. An element's sites are numbered in the structure's order.", "The listed frequencies are harmonic, at Γ and transverse, with each degenerate set given once. Stability away from Γ wasn't calculated.", "The remaining notes are on the crystal's structure and ground state.", "In our tests on thirteen oxides of pentavalent V, the gap in r²SCAN was from 13% narrower than the measured one to 30% wider, and more often wider."], "structure": {"cell": {"a": 8.75, "b": 5.747, "c": 7.368, "beta": 91.09}, "sites": [["Sr", "2a", 0, 0, 0], ["Zr", "2c", 0, 0, 0.5], ["V", "4i", 0.3661, 0, 0.7278], ["O", "4i", 0.2318, 0, 0.5587], ["O", "4i", 0.2865, 0, 0.9282], ["O", "8j", 0.025, 0.2457, 0.2911]], "relaxed_in": "r²SCAN", "starting_structure": "a calculated one, made by putting other elements into a structure from the Materials Project or the Crystallography Open Database and relaxing it with the learned potential PET-OMat"}, "values": {"static_permittivity": 15.5, "electronic_permittivity": 3.67, "ionic_permittivity": 11.9, "refractive_index": 1.91, "principal_refractive_indices": [1.86, 1.914, 1.968], "birefringence": 0.108, "reflectance_below_the_gap": 0.098, "electronic_polarisability_Å3_per_formula_unit": 20.8, "static_permittivity_tensor": [[12.4, 0, -0.4], [0, 24.9, 0], [-0.4, 0, 9.33]], "electronic_permittivity_tensor": [[3.66, 0, 0.02], [0, 3.87, 0], [0.02, 0, 3.46]], "born_charges_e": [{"site": "Sr", "mean": 2.71, "tensor": [[2.52, 0, 0.47], [0, 2.48, 0], [-0.46, 0, 3.13]]}, {"site": "Zr", "mean": 6.29, "tensor": [[6.79, 0, -1.78], [0, 6.9, 0], [1.38, 0, 5.18]]}, {"site": "V", "mean": 3.94, "tensor": [[3.85, 0, 0.66], [0, 4.4, 0], [-0.24, 0, 3.58]]}, {"site": "O1", "mean": -2.17, "tensor": [[-3.89, 0, -1.68], [0, -0.87, 0], [-1.72, 0, -1.77]]}, {"site": "O2", "mean": -1.55, "tensor": [[-1.34, 0, 0.59], [0, -0.73, 0], [1.14, 0, -2.59]]}, {"site": "O3", "mean": -2.36, "tensor": [[-1.64, -1.55, 0.54], [-1.36, -3.75, 1.0], [0.18, 0.66, -1.69]]}], "infrared_active_frequencies_cm-1": [32, 88, 108, 127, 183, 200, 209, 238, 324, 324, 335, 372, 411, 423, 698, 744, 843, 938], "permittivity_that_each_adds": [3.48, 0.47, 0.6, 0.55, 0.33, 0.41, 1.64, 1.55, 0.14, 0.1, 0.15, 0.35, 0.25, 0.33, 0.71, 0.44, 0.29, 0.08], "other_optical_frequencies_cm-1": [113, 129, 172, 179, 242, 321, 360, 374, 389, 427, 461, 718, 773, 932, 971], "highest_polar_longitudinal_frequency_cm-1": 995}, "ground_state": {"method": "r²SCAN", "program": "dft", "energy_above_hull_meV_per_atom": 4, "magnetic_order": "none"}, "notes_on_the_results": {"notes": ["Of the 11.9 that the ions add to the mean permittivity, 3.48 comes from the vibration at 32 cm⁻¹ (kinetic energy 51% Sr and 42% O), 1.64 from that at 209 cm⁻¹ (58% Zr, 22% O and 12% V) and 1.55 from that at 238 cm⁻¹ (55% O and 39% Zr). The polar vibrations' mean frequency, weighted by what each adds and taken over inverse squares, is 57 cm⁻¹.", "The lowest optical vibration's kinetic energy is 51% Sr and 42% O, and the highest one's 69% O and 31% V.", "The structure's symmetry forbids piezoelectricity."]}, "run_times": {"this_property": ["r²SCAN DFPT Γ-point phonons, permittivity and Born charges with their ground state (12 atoms, 48 k-points, further k-points of its own for the field's response): 21 s on 16 vCPUs (AMD EPYC)."]}}